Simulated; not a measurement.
{"series": "A film of a tetragonal (P4mm) perovskite-type crystal (001), 25 cation planes thick, ending in BO₂, at the polar bulk's lattice, between SrO-ended SrRuO₃(001) electrodes", "what_changes": "the film", "about": "These values are gathered from the members' own records, and the series may have further members that aren't given here. A pair of members is compared in the methods that have both. The methods disagree on it if two put it in opposite orders, each by more than any stated margin, and it's otherwise too close to tell if one is within that margin. Signs are counted likewise. A percentage is null where the mean size is within the margin. Agreement between methods doesn't show that they're right.", "quantities": [{"quantity": "the electron barrier at the top electrode, with the polarisation pointing towards it, with HSE06's band edges, in eV", "methods_and_checks": ["Each is a shorted, periodic stack at 0 K, relaxed in r²SCAN+rVV10 in VASP from one domain, with interfaces that the learned potential PET-MAD proposed. The other methods are single points on that structure. The electrodes are strained onto the film, by amounts and in cells that can differ between members. An alloy is one ordered arrangement. A stack with an electrode of pure Fe, Co or Ni has collinear spin, and any other has no spin, even if it's magnetic. A barrier is the distance from the Fermi level to the film's band edge, extrapolated to its outermost cations along the straight line of the electrostatic potential at its middle's atoms, whose slope is the field. In a polar (001) fluorite that line is fitted with a tail from each face, which falls to 31% a plane, so its field is the one that the middle would have without the faces' distortions. The values with HSE06's edges are r²SCAN+rVV10's, moved by HSE06's shift of the edge in the film's bulk, so for one bulk their changes are r²SCAN+rVV10's own. These ideal interfaces miss our marks against measured ones, which are rough, oxidised and full of defects. Our 52 barriers with HSE06's edges are a mean of 0.6 eV (28%) off, counting three that we couldn't calculate as wholly wrong, and their changes between electrodes 0.47 eV (94%), with 71% of signs right. In GaN the Fermi level always came out too near the valence band, by up to 1.2 eV. In our own tests, HSE06 in the whole stack differed from its edges alone by a mean of 0.15 eV, and by up to 0.7 (25%). An electrode twice as thick moved two stacks' barriers by up to 0.07 eV (3%), and Quantum ESPRESSO matched VASP's PBEsol barriers to a mean of 0.01 eV (under 1%). Faces of nearly the same energy can have very different barriers, and the search can miss a lower one. Between HfO₂, Hf₀.₅Zr₀.₅O₂ and ZrO₂ on one electrode, beyond the usual shift between those films, 30% of the barriers differed by over 0.25 eV (14% of their mean), and the worst by 2.5 eV, which can reverse the change on switching. So such a difference may come from the face that was found, and not from the film or electrode."], "members": [{"member": "BaTiO₃", "note": "Its cell has 16 Å², with an electrode strained by up to 1%. It has doubts on spin and carriers that may spill into the film in r²SCAN+rVV10.", "HSE06's edges on r²SCAN+rVV10's line-up": 0.65}, {"member": "PbTiO₃", "note": "Its cell has 15 Å², with an electrode strained by up to 1%. It has doubts on the k-mesh and spin. "}]}, {"quantity": "the electron barrier at the top electrode, with the polarisation pointing towards it, in eV", "methods_and_checks": ["Each is a shorted, periodic stack at 0 K, relaxed in r²SCAN+rVV10 in VASP from one domain, with interfaces that the learned potential PET-MAD proposed. The other methods are single points on that structure. The electrodes are strained onto the film, by amounts and in cells that can differ between members. An alloy is one ordered arrangement. A stack with an electrode of pure Fe, Co or Ni has collinear spin, and any other has no spin, even if it's magnetic. A barrier is the distance from the Fermi level to the film's band edge, extrapolated to its outermost cations along the straight line of the electrostatic potential at its middle's atoms, whose slope is the field. In a polar (001) fluorite that line is fitted with a tail from each face, which falls to 31% a plane, so its field is the one that the middle would have without the faces' distortions. These ideal interfaces miss our marks against measured ones, which are rough, oxidised and full of defects. Our 52 barriers with HSE06's edges are a mean of 0.6 eV (28%) off, counting three that we couldn't calculate as wholly wrong, and their changes between electrodes 0.47 eV (94%), with 71% of signs right. In GaN the Fermi level always came out too near the valence band, by up to 1.2 eV. In our own tests, HSE06 in the whole stack differed from its edges alone by a mean of 0.15 eV, and by up to 0.7 (25%). An electrode twice as thick moved two stacks' barriers by up to 0.07 eV (3%), and Quantum ESPRESSO matched VASP's PBEsol barriers to a mean of 0.01 eV (under 1%). Faces of nearly the same energy can have very different barriers, and the search can miss a lower one. Between HfO₂, Hf₀.₅Zr₀.₅O₂ and ZrO₂ on one electrode, beyond the usual shift between those films, 30% of the barriers differed by over 0.25 eV (14% of their mean), and the worst by 2.5 eV, which can reverse the change on switching. So such a difference may come from the face that was found, and not from the film or electrode."], "members": [{"member": "BaTiO₃", "note": "Its cell has 16 Å², with an electrode strained by up to 1%. It has doubts on spin and carriers that may spill into the film in r²SCAN+rVV10.", "r²SCAN+rVV10": 0.25, "PBEsol": 0.06, "LDA": 0.03, "RPBE": 0.11, "TASK": 0.37}, {"member": "PbTiO₃", "note": "Its cell has 15 Å², with an electrode strained by up to 1%. It has doubts on the k-mesh and spin. ", "r²SCAN+rVV10": -0.29, "PBEsol": -0.29, "LDA": -0.3, "RPBE": -0.29, "TASK": -0.29}], "agreement": {"margin": 0.05, "all methods": {"on_each_member's_sign": {"agree": 1, "disagree": 0, "too_close_to_tell": 1}, "on_each_pair's_order": {"agree": 1, "disagree": 0}}, "PBEsol against r²SCAN+rVV10": {"on_each_member's_sign": {"agree": 2, "disagree": 0}, "on_each_pair's_order": {"agree": 1, "disagree": 0}, "mean_difference": -0.095, "mean_absolute_difference_as_percent_of_the_mean_size": 35.2, "mean_absolute_difference_in_changes_between_members_as_percent_of_their_mean_size": 35.2}, "LDA against r²SCAN+rVV10": {"on_each_member's_sign": {"agree": 1, "disagree": 0, "too_close_to_tell": 1}, "on_each_pair's_order": {"agree": 1, "disagree": 0}, "mean_difference": -0.115, "mean_absolute_difference_as_percent_of_the_mean_size": 42.6, "mean_absolute_difference_in_changes_between_members_as_percent_of_their_mean_size": 38.9}, "RPBE against r²SCAN+rVV10": {"on_each_member's_sign": {"agree": 2, "disagree": 0}, "on_each_pair's_order": {"agree": 1, "disagree": 0}, "mean_difference": -0.07, "mean_absolute_difference_as_percent_of_the_mean_size": 25.9, "mean_absolute_difference_in_changes_between_members_as_percent_of_their_mean_size": 25.9}, "TASK against r²SCAN+rVV10": {"on_each_member's_sign": {"agree": 2, "disagree": 0}, "on_each_pair's_order": {"agree": 1, "disagree": 0}, "mean_difference": 0.06, "mean_absolute_difference_as_percent_of_the_mean_size": 22.2, "mean_absolute_difference_in_changes_between_members_as_percent_of_their_mean_size": 22.2}}}, {"quantity": "the electron barrier at the top electrode, with the polarisation pointing away from it, with HSE06's band edges, in eV", "methods_and_checks": ["Each is a shorted, periodic stack at 0 K, relaxed in r²SCAN+rVV10 in VASP from one domain, with interfaces that the learned potential PET-MAD proposed. The other methods are single points on that structure. The electrodes are strained onto the film, by amounts and in cells that can differ between members. An alloy is one ordered arrangement. A stack with an electrode of pure Fe, Co or Ni has collinear spin, and any other has no spin, even if it's magnetic. A barrier is the distance from the Fermi level to the film's band edge, extrapolated to its outermost cations along the straight line of the electrostatic potential at its middle's atoms, whose slope is the field. In a polar (001) fluorite that line is fitted with a tail from each face, which falls to 31% a plane, so its field is the one that the middle would have without the faces' distortions. The values with HSE06's edges are r²SCAN+rVV10's, moved by HSE06's shift of the edge in the film's bulk, so for one bulk their changes are r²SCAN+rVV10's own. These ideal interfaces miss our marks against measured ones, which are rough, oxidised and full of defects. Our 52 barriers with HSE06's edges are a mean of 0.6 eV (28%) off, counting three that we couldn't calculate as wholly wrong, and their changes between electrodes 0.47 eV (94%), with 71% of signs right. In GaN the Fermi level always came out too near the valence band, by up to 1.2 eV. In our own tests, HSE06 in the whole stack differed from its edges alone by a mean of 0.15 eV, and by up to 0.7 (25%). An electrode twice as thick moved two stacks' barriers by up to 0.07 eV (3%), and Quantum ESPRESSO matched VASP's PBEsol barriers to a mean of 0.01 eV (under 1%). Faces of nearly the same energy can have very different barriers, and the search can miss a lower one. Between HfO₂, Hf₀.₅Zr₀.₅O₂ and ZrO₂ on one electrode, beyond the usual shift between those films, 30% of the barriers differed by over 0.25 eV (14% of their mean), and the worst by 2.5 eV, which can reverse the change on switching. So such a difference may come from the face that was found, and not from the film or electrode."], "members": [{"member": "BaTiO₃", "note": "Its cell has 16 Å², with an electrode strained by up to 1%. It has doubts on spin and carriers that may spill into the film in r²SCAN+rVV10.", "HSE06's edges on r²SCAN+rVV10's line-up": 1.55}, {"member": "PbTiO₃", "note": "Its cell has 15 Å², with an electrode strained by up to 1%. It has doubts on the k-mesh and spin. ", "HSE06's edges on r²SCAN+rVV10's line-up": 2.26}]}, {"quantity": "the electron barrier at the top electrode, with the polarisation pointing away from it, in eV", "methods_and_checks": ["Each is a shorted, periodic stack at 0 K, relaxed in r²SCAN+rVV10 in VASP from one domain, with interfaces that the learned potential PET-MAD proposed. The other methods are single points on that structure. The electrodes are strained onto the film, by amounts and in cells that can differ between members. An alloy is one ordered arrangement. A stack with an electrode of pure Fe, Co or Ni has collinear spin, and any other has no spin, even if it's magnetic. A barrier is the distance from the Fermi level to the film's band edge, extrapolated to its outermost cations along the straight line of the electrostatic potential at its middle's atoms, whose slope is the field. In a polar (001) fluorite that line is fitted with a tail from each face, which falls to 31% a plane, so its field is the one that the middle would have without the faces' distortions. These ideal interfaces miss our marks against measured ones, which are rough, oxidised and full of defects. Our 52 barriers with HSE06's edges are a mean of 0.6 eV (28%) off, counting three that we couldn't calculate as wholly wrong, and their changes between electrodes 0.47 eV (94%), with 71% of signs right. In GaN the Fermi level always came out too near the valence band, by up to 1.2 eV. In our own tests, HSE06 in the whole stack differed from its edges alone by a mean of 0.15 eV, and by up to 0.7 (25%). An electrode twice as thick moved two stacks' barriers by up to 0.07 eV (3%), and Quantum ESPRESSO matched VASP's PBEsol barriers to a mean of 0.01 eV (under 1%). Faces of nearly the same energy can have very different barriers, and the search can miss a lower one. Between HfO₂, Hf₀.₅Zr₀.₅O₂ and ZrO₂ on one electrode, beyond the usual shift between those films, 30% of the barriers differed by over 0.25 eV (14% of their mean), and the worst by 2.5 eV, which can reverse the change on switching. So such a difference may come from the face that was found, and not from the film or electrode."], "members": [{"member": "BaTiO₃", "note": "Its cell has 16 Å², with an electrode strained by up to 1%. It has doubts on spin and carriers that may spill into the film in r²SCAN+rVV10.", "r²SCAN+rVV10": 1.16, "PBEsol": 0.88, "LDA": 0.83, "RPBE": 0.95, "TASK": 1.39}, {"member": "PbTiO₃", "note": "Its cell has 15 Å², with an electrode strained by up to 1%. It has doubts on the k-mesh and spin. ", "r²SCAN+rVV10": 1.74, "PBEsol": 1.37, "LDA": 1.32, "RPBE": 1.44, "TASK": 2.02}], "agreement": {"margin": 0.05, "all methods": {"on_each_member's_sign": {"agree": 2, "disagree": 0}, "on_each_pair's_order": {"agree": 1, "disagree": 0}}, "PBEsol against r²SCAN+rVV10": {"on_each_member's_sign": {"agree": 2, "disagree": 0}, "on_each_pair's_order": {"agree": 1, "disagree": 0}, "mean_difference": -0.325, "mean_absolute_difference_as_percent_of_the_mean_size": 22.4, "mean_absolute_difference_in_changes_between_members_as_percent_of_their_mean_size": 15.5}, "LDA against r²SCAN+rVV10": {"on_each_member's_sign": {"agree": 2, "disagree": 0}, "on_each_pair's_order": {"agree": 1, "disagree": 0}, "mean_difference": -0.375, "mean_absolute_difference_as_percent_of_the_mean_size": 25.9, "mean_absolute_difference_in_changes_between_members_as_percent_of_their_mean_size": 15.5}, "RPBE against r²SCAN+rVV10": {"on_each_member's_sign": {"agree": 2, "disagree": 0}, "on_each_pair's_order": {"agree": 1, "disagree": 0}, "mean_difference": -0.255, "mean_absolute_difference_as_percent_of_the_mean_size": 17.6, "mean_absolute_difference_in_changes_between_members_as_percent_of_their_mean_size": 15.5}, "TASK against r²SCAN+rVV10": {"on_each_member's_sign": {"agree": 2, "disagree": 0}, "on_each_pair's_order": {"agree": 1, "disagree": 0}, "mean_difference": 0.255, "mean_absolute_difference_as_percent_of_the_mean_size": 17.6, "mean_absolute_difference_in_changes_between_members_as_percent_of_their_mean_size": 8.6}}}, {"quantity": "the upward polarisation in the film's middle, as a share of the bulk's at the same strain, after relaxing from the upward state", "methods_and_checks": ["Each is a shorted, periodic stack at 0 K, relaxed in r²SCAN+rVV10 in VASP from one domain, with interfaces that the learned potential PET-MAD proposed. The other methods are single points on that structure. The electrodes are strained onto the film, by amounts and in cells that can differ between members. An alloy is one ordered arrangement. A stack with an electrode of pure Fe, Co or Ni has collinear spin, and any other has no spin, even if it's magnetic. The barriers' changes on switching also miss our mark. Eight are a mean of 0.7 eV (130%) from measured ones, which is worse than guessing no change. SrRuO₃'s screening length on BaTiO₃ is 2.1 and 3.4 times two measured ones. An electrode twice as thick moved two stacks' changes by 0.05 eV (14 and 10%). Faces of nearly the same energy can have very different barriers, and the search can miss a lower one. Between HfO₂, Hf₀.₅Zr₀.₅O₂ and ZrO₂ on one electrode, beyond the usual shift between those films, 30% of the barriers differed by over 0.25 eV (14% of their mean), and the worst by 2.5 eV, which can reverse the change on switching. So such a difference may come from the face that was found, and not from the film or electrode."], "members": [{"member": "BaTiO₃", "note": "Its cell has 16 Å², with an electrode strained by up to 1%. It has doubts on spin and carriers that may spill into the film in r²SCAN+rVV10.", "r²SCAN+rVV10": 0.78}, {"member": "PbTiO₃", "note": "Its cell has 15 Å², with an electrode strained by up to 1%. It has doubts on the k-mesh and spin. ", "r²SCAN+rVV10": 0.67}]}, {"quantity": "the top electrode's electron barrier with the polarisation pointing away from it, less that with it pointing towards it, in eV", "methods_and_checks": ["Each is a shorted, periodic stack at 0 K, relaxed in r²SCAN+rVV10 in VASP from one domain, with interfaces that the learned potential PET-MAD proposed. The other methods are single points on that structure. The electrodes are strained onto the film, by amounts and in cells that can differ between members. An alloy is one ordered arrangement. A stack with an electrode of pure Fe, Co or Ni has collinear spin, and any other has no spin, even if it's magnetic. A barrier is the distance from the Fermi level to the film's band edge, extrapolated to its outermost cations along the straight line of the electrostatic potential at its middle's atoms, whose slope is the field. In a polar (001) fluorite that line is fitted with a tail from each face, which falls to 31% a plane, so its field is the one that the middle would have without the faces' distortions. A cubic electrode on a perovskite starts from one registry in both polarities, and otherwise each polarity has its own lowest interfaces. A change in their bonding can outweigh the imperfect screening, and reverse the sign. The barriers' changes on switching also miss our mark. Eight are a mean of 0.7 eV (130%) from measured ones, which is worse than guessing no change. SrRuO₃'s screening length on BaTiO₃ is 2.1 and 3.4 times two measured ones. An electrode twice as thick moved two stacks' changes by 0.05 eV (14 and 10%). Faces of nearly the same energy can have very different barriers, and the search can miss a lower one. Between HfO₂, Hf₀.₅Zr₀.₅O₂ and ZrO₂ on one electrode, beyond the usual shift between those films, 30% of the barriers differed by over 0.25 eV (14% of their mean), and the worst by 2.5 eV, which can reverse the change on switching. So such a difference may come from the face that was found, and not from the film or electrode."], "members": [{"member": "BaTiO₃", "note": "Its cell has 16 Å², with an electrode strained by up to 1%. It has doubts on spin and carriers that may spill into the film in r²SCAN+rVV10.", "r²SCAN+rVV10": 0.91, "PBEsol": 0.81, "LDA": 0.8, "RPBE": 0.84, "TASK": 1.02}, {"member": "PbTiO₃", "note": "Its cell has 15 Å², with an electrode strained by up to 1%. It has doubts on the k-mesh and spin. "}]}, {"quantity": "the top electrode's effective screening length, in Å", "methods_and_checks": ["Each is a shorted, periodic stack at 0 K, relaxed in r²SCAN+rVV10 in VASP from one domain, with interfaces that the learned potential PET-MAD proposed. The other methods are single points on that structure. The electrodes are strained onto the film, by amounts and in cells that can differ between members. An alloy is one ordered arrangement. A stack with an electrode of pure Fe, Co or Ni has collinear spin, and any other has no spin, even if it's magnetic. A barrier is the distance from the Fermi level to the film's band edge, extrapolated to its outermost cations along the straight line of the electrostatic potential at its middle's atoms, whose slope is the field. In a polar (001) fluorite that line is fitted with a tail from each face, which falls to 31% a plane, so its field is the one that the middle would have without the faces' distortions. The effective screening length is ε₀ times the barrier's change on switching, over the displacement field's. A cubic electrode on a perovskite starts from one registry in both polarities, and otherwise each polarity has its own lowest interfaces. A change in their bonding can outweigh the imperfect screening, and reverse the sign. The barriers' changes on switching also miss our mark. Eight are a mean of 0.7 eV (130%) from measured ones, which is worse than guessing no change. SrRuO₃'s screening length on BaTiO₃ is 2.1 and 3.4 times two measured ones. An electrode twice as thick moved two stacks' changes by 0.05 eV (14 and 10%). Faces of nearly the same energy can have very different barriers, and the search can miss a lower one. Between HfO₂, Hf₀.₅Zr₀.₅O₂ and ZrO₂ on one electrode, beyond the usual shift between those films, 30% of the barriers differed by over 0.25 eV (14% of their mean), and the worst by 2.5 eV, which can reverse the change on switching. So such a difference may come from the face that was found, and not from the film or electrode."], "members": [{"member": "BaTiO₃", "note": "Its cell has 16 Å², with an electrode strained by up to 1%. It has doubts on spin and carriers that may spill into the film in r²SCAN+rVV10.", "r²SCAN+rVV10": 0.155}, {"member": "PbTiO₃", "note": "Its cell has 15 Å², with an electrode strained by up to 1%. It has doubts on the k-mesh and spin. "}]}, {"quantity": "the field along the polarisation, in MV/cm", "methods_and_checks": ["Each is a shorted, periodic stack at 0 K, relaxed in r²SCAN+rVV10 in VASP from one domain, with interfaces that the learned potential PET-MAD proposed. The other methods are single points on that structure. The electrodes are strained onto the film, by amounts and in cells that can differ between members. An alloy is one ordered arrangement. A stack with an electrode of pure Fe, Co or Ni has collinear spin, and any other has no spin, even if it's magnetic. A barrier is the distance from the Fermi level to the film's band edge, extrapolated to its outermost cations along the straight line of the electrostatic potential at its middle's atoms, whose slope is the field. In a polar (001) fluorite that line is fitted with a tail from each face, which falls to 31% a plane, so its field is the one that the middle would have without the faces' distortions. A cubic electrode on a perovskite starts from one registry in both polarities, and otherwise each polarity has its own lowest interfaces. A change in their bonding can outweigh the imperfect screening, and reverse the sign. The barriers' changes on switching also miss our mark. Eight are a mean of 0.7 eV (130%) from measured ones, which is worse than guessing no change. SrRuO₃'s screening length on BaTiO₃ is 2.1 and 3.4 times two measured ones. An electrode twice as thick moved two stacks' changes by 0.05 eV (14 and 10%). Faces of nearly the same energy can have very different barriers, and the search can miss a lower one. Between HfO₂, Hf₀.₅Zr₀.₅O₂ and ZrO₂ on one electrode, beyond the usual shift between those films, 30% of the barriers differed by over 0.25 eV (14% of their mean), and the worst by 2.5 eV, which can reverse the change on switching. So such a difference may come from the face that was found, and not from the film or electrode."], "members": [{"member": "BaTiO₃", "note": "Its cell has 16 Å², with an electrode strained by up to 1%. It has doubts on spin and carriers that may spill into the film in r²SCAN+rVV10.", "r²SCAN+rVV10": -1.87, "PBEsol": -1.67, "TASK": -2.11}, {"member": "PbTiO₃", "note": "Its cell has 15 Å², with an electrode strained by up to 1%. It has doubts on the k-mesh and spin. "}]}]}